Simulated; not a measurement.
{"formula": "GdCu4Tl", "space_group": "F-43m", "property": "magnetic ground state among collinear orders", "method": {"name": "r²SCAN", "program": "dft", "known_error": "On compounds whose moments are Gd's in our tests, it told rightly whether a magnet has a net moment or is an antiferromagnet in 74 of 88, and gave a net moment to 14 of the 68 antiferromagnets. Its competing phases and elements may have used any of our builds. Put on one zero, their energies agreed within 0.13 meV per atom in nine of ten, but about one magnetic run in fifty ended in another state."}, "notes": ["The moments are spins alone, and a site's is that within a sphere whose radius is about 0.4 of its atom's shortest bond.", "r²SCAN can choose the wrong magnetic order in a metal."], "caution": "Some of these results are doubtful; see the notes after them.", "structure": {"cell": {"a": 7.241}, "sites": [["Gd", "4a", 0, 0, 0], ["Cu", "16e", 0.6247, 0.6247, 0.6247], ["Tl", "4c", 0.25, 0.25, 0.25]], "relaxed_in": "r²SCAN", "starting_structure": "a calculated one from the Open Quantum Materials Database"}, "values": {"magnetic_order": "antiferromagnetic", "kind_of_order_is_decided_in_this_method": true, "net_moment_μB_per_formula_unit": 0.0, "site_moments_μB": {"Gd": [7.06, -7.06]}, "list_of_orders": [{"order": "the ground state's order (spins opposed in 2/3 of the Gd–Gd pairs at 5.12 Å and 1/3 at 7.24 Å)", "energy_meV_per_magnetic_atom": -6.7}, {"order": "spins opposed in half of the Gd–Gd pairs at 5.12 Å and all at 7.24 Å", "energy_meV_per_magnetic_atom": -5.6}, {"order": "spins opposed in 2/3 of the Gd–Gd pairs at 5.12 Å and none at 7.24 Å", "energy_meV_per_magnetic_atom": -5.4}, {"order": "parallel spins", "energy_meV_per_magnetic_atom": 0}]}, "ground_state": {"method": "r²SCAN", "program": "dft", "energy_above_hull_meV_per_atom": 8}, "notes_on_the_results": {"notes": ["By their coarse meshes of k-points, the list's energies can be several meV off.", "Spins are opposed in 2/3 of the Gd–Gd pairs at 5.12 Å and in 1/3 at 7.24 Å.", "This is the lowest state found from four collinear starts. The list's distances and energies, per Gd, are from rougher runs with fewer k-points, on the structure relaxed from parallel spins. With the full k-points, and relaxed only where that promised a gain, this state lies 7.2 meV per Gd below parallel spins. Relaxing this order promised next to no gain, so its structure is the one to which the parallel start relaxed.", "Its bands and formation energy have no values with spin–orbit coupling, since the further runs for that didn't find the crystal's magnetic state again.", "The sizes of their spin moments in μB with the coupling, and in brackets without it, are: Gd 7.03 (7.06).", "The ground state leaves out spin–orbit coupling, which would change its few states at the Fermi level."]}}